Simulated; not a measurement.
{"formula": "CaTiS3", "space_group": "P1", "property": "elastic stiffness", "method": {"name": "r²SCAN, from the stresses under strains of about 1% with the atoms relaxed, at 0 K", "program": "dft", "known_error": "In our tests of r²SCAN on semiconductors and insulators without moments, the bulk modulus was typically 6% from the measured one (167 crystals), and the shear modulus 4%, mostly too high (57)."}, "notes": ["The constants are the independent ones, in Voigt's notation, with x along a and y in the plane of a and b.", "The first three moduli are a polycrystal's, as Hill's means of Reuss's and Voigt's bounds, and they give the sound speeds and the Debye temperature. The hydrostatic bulk modulus is a single crystal's, in the limit of zero pressure. The minimum conductivity is Cahill's estimate of what vibrations alone would carry in the same solid fully disordered, at high temperature, and isn't the crystal's.", "An elastically stable crystal can still have unstable vibrations.", "The remaining notes are on the crystal's structure and ground state.", "The gap in r²SCAN is typically 20 to 30% too narrow, by our tests."], "caution": "Some of these results are doubtful; see the notes after them.", "values": {"bulk_modulus_GPa": 35.9, "shear_modulus_GPa": 18.2, "young_modulus_GPa": 46.8, "poisson_ratio": 0.28, "elastically_stable": true, "elastic_constants_GPa": {"C11": 102, "C12": 19.0, "C13": 11.7, "C22": 65.3, "C23": 25.9, "C33": 64.7, "C44": 12.4, "C55": 10.6, "C66": 23.2, "C14": -1.5, "C15": 3.5, "C16": 7.6, "C24": 3.4, "C25": 3.6, "C26": 6.6, "C34": 0.1, "C35": 5.9, "C36": 3.6, "C45": 1.2, "C46": -1.2, "C56": -3.8}, "density_g_per_cm3": 2.6, "hydrostatic_bulk_modulus_GPa": 33.3, "bulk_modulus_bounds_GPa": [33.3, 38.4], "shear_modulus_bounds_GPa": [15.5, 21.0], "universal_anisotropy_index": 1.9, "bulk_over_shear_modulus": 1.97, "young_moduli_along_x_y_z_GPa": [93.6, 50.8, 51.9], "linear_compressibilities_along_x_y_z_per_TPa": [7.77, 10.3, 12.0], "longitudinal_sound_speed_km_per_s": 4.81, "transverse_sound_speed_km_per_s": 2.65, "mean_sound_speed_km_per_s": 2.95, "debye_temperature_K": 307, "minimum_lattice_thermal_conductivity_W_per_m_K": 0.69}, "structure": {"cell": {"a": 5.977, "b": 6.755, "c": 6.973, "alpha": 113.18, "beta": 102.94, "gamma": 103.67}, "sites": [["Ca", "1a", 0, 0, 0], ["Ca", "1a", 0.3971, 0.444, 0.6798], ["Ti", "1a", 0.1434, 0.8133, 0.5103], ["Ti", "1a", 0.6126, 0.7876, 0.4063], ["S", "1a", 0.218, 0.4807, 0.2909], ["S", "1a", 0.3698, 0.0132, 0.3547], ["S", "1a", 0.4632, 0.9309, 0.8197], ["S", "1a", 0.7425, 0.673, 0.1205], ["S", "1a", 0.8171, 0.5994, 0.583], ["S", "1a", 0.9767, 0.1229, 0.6493]], "relaxed_in": "r²SCAN", "starting_structure": "a calculated one from the Alexandria database"}, "ground_state": {"method": "r²SCAN", "program": "dft", "energy_above_hull_meV_per_atom": 109, "magnetic_order": "none"}, "notes_on_the_results": {"notes": ["The crystal is so anisotropic that its polycrystal's shear modulus, and what follows from that, is only a rough guide."]}, "run_times": {"this_property": ["r²SCAN relaxation in a fixed cell for the elastic constants, 13 runs (10 atoms, 96 k-points): from 14 s (5 steps) to 58 s (6 steps) on 16 vCPUs (Intel Xeon), summing to 5.9 min."]}}